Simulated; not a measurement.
{"formula": "SnSbAsSe", "space_group": "R3m", "property": "large polarons", "method": {"name": "r²SCAN+rVV10, by Fröhlich's model and Feynman's solution of it, from the band masses, the Born charges and the vibrations at Γ, with the response to a field in r²SCAN", "program": "dft", "known_error": "In our tests on six simple semiconductors and halides, the electrons' coupling lay within 20% of the value that follows from measurements in five (listed by Devreese, arXiv:cond-mat/0004497) and was half of it in CuCl (whose measured phonon we took from memory), and holes, edges of d or f bands and compounds of Pb, Bi or Po weren't tested."}, "notes": ["Masses are in electron masses, at the polar phonons' energy from each band edge, and α is the Fröhlich coupling. The model leaves out short-range forces, which can trap a carrier whatever its α.", "Here k is in the reciprocal vectors of the cell that is given.", "The remaining notes are on the crystal's structure and ground state.", "Without spin–orbit coupling, a narrow gap in r²SCAN+rVV10 of a compound of Sb, Te, Hg or Tl can be too wide as well as too narrow."], "caution": "Some of these results are doubtful; see the notes after them.", "values": {"electron_frohlich_coupling": null, "electron_polaron_binding_meV": null, "electron_polaron_mass_m_e": null, "hole_frohlich_coupling": null, "hole_polaron_binding_meV": null, "hole_polaron_mass_m_e": null, "mean_longitudinal_polar_phonon_meV": null}, "structure": {"cell": {"a": 3.832, "c": 33.414}, "sites": [["Sn", "3a", 0, 0, 0], ["Sb", "3a", 0, 0, 0.4992], ["As", "3a", 0, 0, 0.1212], ["Se", "3a", 0, 0, 0.6198]], "relaxed_in": "r²SCAN+rVV10", "starting_structure": "a calculated one from the Alexandria database"}, "ground_state": {"method": "r²SCAN+rVV10", "program": "dft", "energy_above_hull_meV_per_atom": 124, "magnetic_order": "none"}, "notes_on_the_results": {"notes": ["A vibration at Γ is too near zero to tell whether the crystal would distort. It lies at 17i cm⁻¹, and its kinetic energy is 31% Sb, 30% Sn, 20% Se and 19% As.", "ε∞ is 7.75. What follows is for the undistorted crystal, and leaves out any vibration that stays imaginary with the long wave's own field. By the others, 1/ε∞ − 1/ε₀, as a mean over directions, is 0.0177. The longitudinal polar modes that screen most lie between 20 and 26 meV. Of all this, only ε∞ counts as a value.", "Electrons, at a point near k = (0.36, 0, 0.72): the conductivity mass is 0.33, and α uses ⟨√m⟩² = 0.35. Summed over the polar modes, α is 0.26, and with a mean phonon of 22 meV the length √(ħ/2mω) is 22.5 Å. The polaron is bound by 5.6 meV, and its mass is 0.34. None of these numbers for the electrons counts as a value, since the crystal may distort.", "Holes, at a point near k = (0.08, 0.08, 0): the conductivity mass is 0.61, and α uses ⟨√m⟩² = 1.1. Summed over the polar modes, α is 0.47, and with a mean phonon of 22 meV the length √(ħ/2mω) is 12.9 Å. The polaron is bound by 10.3 meV, and its mass is 0.70. With the band's anisotropy, the coupling is taken to add to the polaron's mass as α = 0.76 would in a round band. By direction and band, the masses run from about 0.22 to 7.0 or more, so one mass stands for them only roughly. None of these numbers for the holes counts as a value, since the crystal may distort.", "Spin–orbit coupling is left out. Where an edge is made of the levels of Sn or Sb or As or Se, other than s levels, it can change that carrier's mass severalfold, and the other values change with the mass.", "With so narrow a calculated gap, ε∞ and a light band's mass can be far off, and the polarons' values with them."]}, "run_times": {"this_property": ["r²SCAN+rVV10 finite-difference Γ-point phonons with their ground state (4 atoms, 98 k-points): 97 s on 16 vCPUs (Intel Xeon).", "r²SCAN DFPT permittivity and Born charges with their ground state (4 atoms, 98 k-points, 768-point k-mesh for the field's response in a reduced basis, 3,360-point k-mesh for the sum of the electric susceptibility): 14 min on 4 vCPUs (Intel Xeon).", "r²SCAN+rVV10 single point with band energies, 5 runs (4 atoms, 100 k-points): from 7 s (bands at 1 k-point) to 33 s (bands at 197 k-points) on 4 vCPUs (Intel Xeon), summing to 83 s.", "Together these used 89 vCPU-minutes."]}}